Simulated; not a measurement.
{"formula": "CuFeP2O7", "space_group": "P1", "property": "electronic permittivity and Born charges", "method": {"name": "HSE06 perturbation theory, with the ions held, on the structure from r²SCAN+U (U = 2.5 eV on Fe), in its magnetic order", "program": "dft", "known_error": "In our tests of HSE06 on 15 magnetic insulators, beside four in which it gave no value or didn't finish, the electronic permittivity was typically 6% from the measured one, and no crystal's mean error was much over 10%, except in two compounds of Eu, whose values were 20 and 51% too high."}, "notes": ["The indices and the reflectance, at normal incidence, hold well below the gap and above the vibrations, and the polarisability is by Clausius and Mossotti's relation. A single permittivity is a mean over directions, and the single index and the reflectance follow from the mean electronic permittivity. The principal indices are listed lowest first, and the birefringence is their spread.", "Tensors have x along a and y in the plane of a and b, and a Born tensor is that of the atom at its site's listed position, with a row for each direction of the field. An element's sites are numbered in the structure's order.", "The structure's stability wasn't tested in HSE06.", "The remaining notes are on the crystal's structure and ground state.", "r²SCAN binds monovalent Cu in oxides too weakly against divalent Cu and the metal, by about 0.1 eV for each Cu atom in our test against measurement. So it makes Cu₂O unstable against CuO and Cu, though the real one is stable.", "r²SCAN+U can choose the wrong magnetic order, or give one to a crystal that really has none.", "With a U, an order of the d orbitals can distort a crystal far more than it really does."], "caution": "Some of these results are doubtful; see the notes after them.", "values": {"electronic_permittivity": 4.07, "refractive_index": 2.02, "principal_refractive_indices": [1.785, 1.85, 2.364], "birefringence": 0.58, "reflectance_below_the_gap": 0.114, "electronic_polarisability_Å3_per_formula_unit": 14.6, "electronic_permittivity_tensor": [[3.35, -0.03, -0.46], [-0.03, 3.55, 0.64], [-0.46, 0.64, 5.29]], "born_charges_e": [{"site": "Cu", "mean": 2.38, "tensor": [[2.08, 0.37, 0.17], [0.23, 2.44, 0.01], [0.19, -0.4, 2.62]]}, {"site": "Fe", "mean": 2.31, "tensor": [[2.21, 0.35, 0.17], [0.21, 2.63, -0.11], [0.25, -0.66, 2.1]]}, {"site": "P1", "mean": 3.84, "tensor": [[4.21, -0.25, 0.17], [0.31, 4.31, -0.2], [-0.17, 0.85, 3.0]]}, {"site": "P2", "mean": 3.95, "tensor": [[4.13, 0.03, -0.07], [0.05, 3.85, 0.21], [0.35, 0.1, 3.88]]}, {"site": "O1", "mean": -1.93, "tensor": [[-1.67, -0.41, 0.52], [-0.67, -2.49, 0.22], [0.41, -0.67, -1.64]]}, {"site": "O2", "mean": -1.45, "tensor": [[-1.68, 0.55, -0.77], [0.44, -1.76, 0.79], [-0.28, 0.15, -0.9]]}, {"site": "O3", "mean": -2.03, "tensor": [[-2.08, -0.63, -0.52], [-0.62, -1.5, -0.4], [-0.96, 0.49, -2.51]]}, {"site": "O4", "mean": -1.96, "tensor": [[-1.84, 0.77, 0.96], [0.76, -1.84, -0.97], [0.96, -1.02, -2.19]]}, {"site": "O5", "mean": -1.86, "tensor": [[-2.04, -0.79, -0.59], [-0.68, -1.69, -0.39], [-0.37, 0.5, -1.85]]}, {"site": "O6", "mean": -1.95, "tensor": [[-1.66, -0.5, 0.46], [-0.54, -2.48, 0.2], [0.36, -0.32, -1.71]]}, {"site": "O7", "mean": -1.31, "tensor": [[-1.67, 0.5, -0.52], [0.5, -1.47, 0.64], [-0.75, 0.99, -0.79]]}]}, "structure": {"cell": {"a": 4.526, "b": 5.246, "c": 5.406, "alpha": 102.56, "beta": 99.16, "gamma": 100.17}, "sites": [["Cu", "1a", 0, 0, 0], ["Fe", "1a", 0.0027, 0.6259, 0.3877], ["P", "1a", 0.4217, 0.5039, 0.9059], ["P", "1a", 0.6048, 0.0837, 0.4915], ["O", "1a", 0.2282, 0.3736, 0.0716], ["O", "1a", 0.2493, 0.6463, 0.7397], ["O", "1a", 0.2993, 0.9255, 0.317], ["O", "1a", 0.5215, 0.2576, 0.7369], ["O", "1a", 0.7271, 0.6868, 0.0622], ["O", "1a", 0.7797, 0.2564, 0.3498], ["O", "1a", 0.8006, 0.9114, 0.6102]], "relaxed_in": "r²SCAN+U (U = 2.5 eV on Fe)", "starting_structure": "a calculated one from the Open Quantum Materials Database"}, "ground_state": {"method": "r²SCAN+U", "program": "dft", "energy_above_hull_meV_per_atom": 20, "magnetic_order": "antiferromagnetic"}, "notes_on_the_results": {"notes": ["Where the gap without exact exchange is narrow or closed, as it is here, HSE06's electronic permittivity can be far off.", "The remaining notes are on the crystal's structure and ground state.", "The crystal's relaxation began in space group C2 with 11 atoms in the primitive cell, and didn't keep that symmetry.", "The crystal has moments on Cu, which has no U, and in our tests on such compounds so narrow a gap in r²SCAN+U was typically a seventh of HSE06's."]}, "run_times": {"this_property": ["HSE06 single point (22 atoms, 32 k-points, spin-polarised): 26 min on 16 vCPUs (Intel Xeon).", "HSE06 DFPT permittivity and Born charges with their ground state (22 atoms, 32 k-points, further k-points of its own for the field's response, spin-polarised): 19 min on 32 vCPUs (Intel Xeon).", "Together these used 17 vCPU-hours."]}}